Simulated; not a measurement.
{"step": "SiI3CH3* → CH3* + SiI3*", "face": "TiSi(210)", "about": "Part of a network of reactions for the thermal atomic layer deposition of TiSi on itself. The slab was cut from the crystal at rev-vdW-DF2's lattice (a = 6.520, b = 3.632, c = 4.994 Å), and is 8.2 Å thick, with its lowest 56% of atoms held and Si outermost. In rev-vdW-DF2 it had the lowest surface energy of 38 endings of 9 low-index faces that aren't polar, each in its smallest cell, at chemical potentials midway between those of the film's equilibria with its two neighbouring solids. In rev-vdW-DF2's tests of this slab with Cl, CO and an adatom, a finer k-mesh than the energies' moved an energy of adsorption by up to 0.005 eV (0.3%), a wider cell (where the site was the same) by 0.006 eV (0.4%), and more held layers by 0.03 eV (1.6%), where the percentages are of those energies' mean size.", "method": "Plane-wave PAW DFT in our DFT code. rev-vdW-DF2 made the structures and vibrations, from starts that learned potentials proposed, and r²SCAN+rVV10, optB88-vdW and RPBE are single points on those structures. optB88-vdW is close kin to rev-vdW-DF2, so their agreement shows little, and RPBE has no dispersion, so it binds large fragments too weakly. A star marks what is adsorbed. Each fragment is alone in its cell on a clean face, where a film that grows is crowded and rough. Energies are electronic, with no zero-point energy unless they say so. The slab is Ti32Si32, with its lowest 36 atoms held, in a cell of 0.97 nm² by 25 Å, with a dipole correction. Its k-mesh is 2×2 shifted for structures and 3×3 shifted for energies, which are extrapolated from a Gaussian smearing of 0.2 eV. Each energy had a search for lower electronic states. rev-vdW-DF2's also tested for a magnet, and the other methods have spin only where it found one. Wavenumbers are with the slab held still, so by the reduced mass the stretch of a bond to one of its atoms is too low, by up to about half where that atom is much the lighter. Reactants and products are each at their lowest found, and apart, from runs that aren't among those timed here. For a metal complex that any cycle doses, a whole silane, H2, O2, O3 and N2O, that is only among the forms in which it lands from the gas. Free molecules and solids were relaxed in rev-vdW-DF2 too, in cells and meshes of their own, and each method has one cutoff for them and the slab. Atoms count as bonded within 1.22 times the sum of their covalent radii plus 0.1 Å, and hollows of different stacking aren't told apart.", "search": "The learned potential PET-MAD began 36 scans and 80 guesses with the bonds half made, and refined the lowest. Another learned potential climbed from 32 copies of the lowest tops. DFT tried 3 of the lowest paths, and a lower one may exist. Moves between sites and conformers are taken to be faster than the step. One calculator jumped between all these structures, which is the likely cause of any warning on its trajectory's energy.", "known_errors": ["Against 15 barriers of small molecules on Ru, Rh, Ir and NiAl, derived from measurements (three are those of functionals that match molecular beams, one of them RPBE), the mean absolute error was 0.41 eV (46% of the mean size) in rev-vdW-DF2, 0.50 (55%) in r²SCAN+rVV10, 0.35 (39%) in optB88-vdW and 0.16 (18%) in RPBE. On average rev-vdW-DF2 put the 7 from the gas 0.56 eV (77%) too low, the 5 splittings on the surface 0.29 eV (31%) too low and the 3 recombinations 0.28 eV (22%) too high. In rev-vdW-DF2, 29 differences between them of over 0.2 eV (0.87 on average) were 58% off, and 86% had the right sign. So rev-vdW-DF2 missed our pass mark (0.2 eV and 25%, with differences under 50% off and 85% right in sign). RPBE met it. Trends between faces are barely tested. No measured case had a halogen, a precursor or a large ligand, or was on Mo or a silicide.", "A random 162 steps were searched again on PET-MAD alone, about three times as hard and from another seed. In rev-vdW-DF2 its top was over 0.1 eV lower (about 14% of a typical barrier) in 24, and that much higher in 11. Only 10 of the lower ones were converged saddles that lead to the products, and those were at most 0.5 eV lower.", "As a test of the program alone, VASP made r²SCAN+rVV10 single points on the same structures for 1099 steps of smaller fragments without spin. Its barriers differed from our DFT code's by a mean 0.004 eV (0.6% of their mean size), and by at most 0.03."], "outcome": "On the lowest proposed path DFT couldn't converge this step's saddle, so the barrier is only an estimate, which may be too high or too low. The top is no stationary point: DFT relaxed it with its reacting coordinates held where PET-MAD's path was highest, and with springs on any other bond within the adsorbate that was about to part. Its distances from the slab were held too, as a first relaxation slid away from that point or was otherwise unsound. ", "reaction_energy_eV": {"rev-vdW-DF2": 0.08, "r²SCAN+rVV10": 0.25, "optB88-vdW": 0.06, "RPBE": 0.26, "range": "0.20 eV, 123% of their mean size (0.19 eV without RPBE)", "signs": "agree"}, "in_rev-vdW-DF2": {"apart": {"SiI3CH3*": "Si to 1 Si; I to 1 Ti (×2); I to 1 Si and 2 Ti", "CH3*": "C to 1 Si and 2 Ti; H to 1 Ti", "SiI3*": "I to 1 Ti (×3); Si to 1 Si"}, "at_the_top": {"bonds_to_the_slab_Å": {"Si5–Si(s)": [2.33], "I6–Ti(s)": [2.8], "I7–Ti(s)": [2.99, 3.02], "I7–Si(s)": [3.13], "I8–Ti(s)": [2.74]}, "own_bonds_Å": {"C1–H2": 1.1, "C1–H3": 1.1, "C1–H4": 1.1, "C1–Si5": 2.4, "Si5–I6": 2.75, "Si5–I7": 2.95, "Si5–I8": 3.01}, "bader_charge_e": -1.1, "bader_charges_e": {"C1": -0.33, "H2": -0.05, "H3": 0.02, "H4": -0.02, "Si5": 0.57, "I6": -0.42, "I7": -0.43, "I8": -0.43}, "work_function_eV": {"clean": 4.59, "with_it": 4.77}, "d_band_centre_of_the_bonded_atoms_when_clean_eV": 1.02, "largest_move_of_a_slab_atom_Å": 0.24, "wavenumbers_cm-1": "145i 23 27 35 46 58 80 84 92 100 123 130 189 205 278 310 536 592 1040 1322 1401 2869 2965 3009", "structure_Å": "C1 0.00 0.00 2.32; H2 -1.01 -0.20 1.93; H3 -0.01 -0.20 3.40; H4 0.76 -0.63 1.83; Si5 0.67 2.30 2.20; I6 3.31 1.60 2.53; I7 -2.22 2.83 1.93; I8 1.07 5.28 2.36; Si(s) 0.49 1.73 -0.05; Ti(s) 3.10 1.82 -0.25; Si(s) -3.57 2.61 -0.88; Ti(s) -1.28 3.80 -0.77; Ti(s) -1.89 0.79 -0.22; Ti(s) 0.79 6.22 -0.20"}}, "notes": ["Past the top further bonds part, to give CH3* + 3 I* + Si*, so the path doesn't end at the equation's products, and any backward rate follows only from detailed balance."], "run_times": ["a search for a fragment's poses with the learned potential PET-MAD (72 atoms): 1,023 s on 16 vCPUs (Intel Xeon).", "a search for a step's saddles with the learned potential PET-MAD (72 atoms): 2,209 s on 16 vCPUs (AMD EPYC).", "rev-vdW-DF2 search for a saddle and its ends in our DFT code, with the learned potential PET-MAD choosing the steps (72 atoms): 3,683 s on 16 vCPUs (Intel Xeon).", "rev-vdW-DF2 relaxation of a slab in our DFT code (64 atoms): 52 s on 16 vCPUs (Intel Xeon).", "rev-vdW-DF2 single point on a slab in our DFT code, with a search for lower electronic states, 3 runs (64 to 72 atoms): 60 to 227 s each on 16 vCPUs (AMD EPYC, Intel Xeon).", "r²SCAN+rVV10 single point on a slab in our DFT code, with a search for lower electronic states, 2 runs (64 to 72 atoms): 180 to 346 s each on 16 vCPUs (AMD EPYC, Intel Xeon).", "optB88-vdW single point on a slab in our DFT code, with a search for lower electronic states, 2 runs (64 to 72 atoms): 38 to 72 s each on 16 vCPUs (AMD EPYC, Intel Xeon).", "RPBE single point on a slab in our DFT code, with a search for lower electronic states, 2 runs (64 to 72 atoms): 32 to 61 s each on 16 vCPUs (Intel Xeon).", "searches for saddles and their ends with a learned potential, and not DFT (72 atoms): 22 s on one shared H100.", "rev-vdW-DF2 relaxation of a held top in our DFT code, with the learned potential PET-MAD choosing the steps (72 atoms): 136 s on 16 vCPUs (Intel Xeon).", "rev-vdW-DF2 force constants of an adsorbate by finite differences in our DFT code, 2 runs (72 atoms): 286 to 548 s each on 16 vCPUs (AMD EPYC, Intel Xeon)."]}